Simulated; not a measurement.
{"material": "amorphous Zr₉₀Hf₁₀ oxynitride with 9% N", "family": "amorphous high-κ oxides", "design": {"base": "Zr", "second": "Hf", "second_percent": 10, "third": null, "third_percent": 0, "fourth": null, "fourth_percent": 0, "nitrogen": 9}, "nominal_atomic_percent": {"Hf": 3.43, "N": 5.91, "O": 59.77, "Zr": 30.89}, "method": "One cell of this glass, which learned potentials quenched from the melt and DFT then relaxed. One cell's values scatter about the glass's. Springs kept the hot anions from pairing. So fast a quench leaves more disorder than a real glass has, and the composition may really crystallise or unmix. VASP then calculated the cells in r²SCAN+rVV10 at one k-point, without spin. A cell counts as relaxed if no force is over 0.15 eV/Å. A learned potential proposes how the ions follow a strain or a field, and directions in which it slides are pinned. That can leave one cell's modulus a fifth too high. The moduli are Voigt's averages, an upper bound. Neighbours are counted within 1.32 times the cation's usual distance to its three nearest anions, and their means are over the cations. The mean bond length averages each kind of bond's median. The formation energy is from the elements' crystals and molecules, whose runs had their own cutoff and k-meshes, with no correction. The electrons' responses are plain r²SCAN's. The spectrum is of independent electrons on a finer mesh, with the empty bands raised by HSE06's shift. Tauc's line is fitted where α is 30,000 to 200,000 per cm, and no gap is given where it ends well below the cells' lowest transitions. The index is at 633 nm, from ε∞ in a finite field, with that spectrum's dispersion.", "check_against_measurements": {"summary": "Against measurements on dense films and bulk glasses of oxides and oxynitrides, this method's mean error, and its root-mean-square error in a change, were: density 1% low and 5% (45 cases); Young's modulus 18% low and 21% (29 cases); index 1% high and 3% (34 cases); dielectric constant κ 3% low and 37% (76 cases); Tauc gap 13% low and 23% (31 cases, and 1 with no value). Over amorphous materials of all sorts, they were 1% high and 2% for 50 bond lengths, and 1% high and 13% for 53 coordination numbers. No formation energy or thermal conductivity was compared.", "properties": {"density": {"bar": "met", "least_change_taken_as_resolved": "12%"}, "Young's modulus": {"bar": "missed, with an error in a change of 21% (23% among films), against a bar of 11% and 64% for predicting no change", "least_change_taken_as_resolved": "26%"}, "refractive index": {"bar": "missed, with an error in a change of 4.1% among films, against a bar of 3.5% and 19% for predicting no change", "least_change_taken_as_resolved": "7%"}, "dielectric constant κ": {"bar": "missed, with an error in a change of 37% (45% among films), against a bar of 15% and 90% for predicting no change", "least_change_taken_as_resolved": "57%"}, "Tauc gap": {"bar": "missed, with an error in a change of 23%, against a bar of 9% and 39% for predicting no change", "least_change_taken_as_resolved": "26%"}, "mean bond length": {"bar": "missed, with an error in a change of 2.7% among films, against a bar of 2% and 22% for predicting no change", "least_change_taken_as_resolved": "4%"}, "mean coordination number": {"bar": "missed, with an error in a change of 13% (15% among films), against a bar of 10% and 69% for predicting no change", "least_change_taken_as_resolved": "17%"}}}, "known_limit": "In the comparison with measurements, five of nine films with much La or Zr had a calculated κ of 1.6 to 1.8 times the measured one, though two of LaLuO₃ had a third too little. So a rise in κ that comes from adding either may not be real.", "atoms_in_the_cell": {"Hf": 3, "N": 6, "O": 59, "Zr": 31}, "density_g_per_cm3": 5.933, "youngs_modulus_gpa": 156.108, "mean_coordination": 6.5, "mean_bond_length_angstrom": 2.136, "formation_energy_ev_per_atom": -3.481, "static_dielectric_constant": 24.135, "refractive_index": 2.28, "tauc_gap_ev": 3.986, "bulk_modulus_gpa": 149.89, "shear_modulus_gpa": 58.846, "electronic_dielectric_constant": 4.976, "hse06_gap_between_levels_at_gamma_ev": 3.989, "failures": [], "structure_from_the_learned_potential": {"cubic_cell_side_angstrom": 10.715, "positions_angstrom": {"Hf": [[4.03, 7.56, 6.409], [0.663, 3.054, 0.947], [8.199, 2.329, 1.119]], "N": [[5.213, 5.844, 7.15], [5.641, 8.566, 5.399], [10.338, 8.918, 0.905], [2.635, 5.418, 5.851], [7.451, 0.922, 2.514], [2.994, 9.655, 6.034]], "O": [[3.598, 2.804, 5.101], [8.28, 5.552, 7.466], [5.084, 8.853, 7.962], [8.137, 2.25, 8.215], [1.173, 4.687, 2.033], [3.125, 3.037, 0.785], [5.851, 5.651, 4.37], [2.068, 9.513, 10.371], [0.24, 8.337, 8.692], [7.744, 8.66, 7.418], [10.201, 10.426, 3.425], [7.971, 3.573, 4.763], [5.398, 0.463, 4.909], [2.143, 0.391, 8.22], [1.56, 1.897, 2.356], [0.977, 7.513, 3.227], [5.526, 2.898, 3.26], [3.596, 4.636, 2.896], [9.548, 3.435, 10.708], [3.479, 7.537, 4.404], [2.304, 2.966, 7.337], [10.327, 3.254, 7.631], [10.58, 2.897, 5.021], [0.663, 0.592, 5.993], [3.252, 7.036, 1.657], [1.103, 6.719, 0.269], [6.58, 6.658, 2.084], [2.582, 0.823, 4.244], [6.916, 4.132, 9.358], [1.084, 1.492, 10.351], [4.849, 9.313, 10.621], [6.031, 3.252, 6.556], [3.335, 6.026, 9.582], [2.616, 9.618, 2.61], [9.895, 2.666, 2.492], [4.415, 3.5, 8.737], [8.289, 6.388, 4.873], [1.56, 4.158, 9.968], [8.571, 7.862, 9.724], [10.109, 10.705, 8.175], [5.426, 8.883, 2.643], [10.368, 8.288, 6.024], [4.223, 0.997, 9.982], [7.91, 0.731, 5.879], [0.169, 5.462, 4.582], [6.061, 7.119, 9.978], [7.691, 4.033, 2.118], [8.367, 8.58, 3.412], [9.937, 5.862, 9.499], [6.545, 1.896, 0.043], [9.433, 0.713, 0.504], [9.439, 6.151, 2.354], [6.698, 0.096, 8.671], [2.538, 7.969, 7.876], [4.433, 0.7, 2.387], [4.953, 5.237, 0.699], [0.32, 5.954, 7.331], [7.238, 9.564, 0.629], [4.695, 0.898, 7.406]], "Zr": [[8.811, 10.058, 1.974], [3.483, 2.367, 3.006], [0.154, 10.389, 10.057], [6.879, 8.898, 9.362], [4.014, 4.057, 6.629], [5.797, 4.749, 2.516], [5.12, 7.574, 1.06], [3.985, 9.715, 4.016], [9.278, 7.367, 7.806], [9.755, 6.962, 0.508], [2.694, 2.369, 9.439], [1.428, 6.531, 8.955], [3.672, 9.951, 8.991], [0.828, 4.343, 6.283], [0.518, 1.236, 3.926], [6.66, 7.603, 3.934], [8.939, 4.113, 8.886], [1.67, 8.48, 1.448], [6.23, 10.146, 6.588], [6.953, 5.012, 6.016], [2.825, 5.109, 0.759], [2.952, 1.062, 6.25], [6.852, 1.75, 4.297], [9.928, 7.479, 4.171], [5.671, 0.264, 0.956], [5.341, 5.418, 9.206], [2.3, 5.998, 3.857], [9.402, 4.354, 3.51], [6.116, 2.108, 8.66], [1.082, 9.434, 6.979], [9.546, 1.45, 6.942]]}}, "structure_relaxed_by_dft": {"cubic_cell_side_angstrom": 10.712, "positions_angstrom": {"Hf": [[4.033, 7.553, 6.41], [0.65, 3.042, 0.937], [8.192, 2.329, 1.126]], "N": [[5.229, 5.835, 7.157], [5.645, 8.568, 5.411], [10.322, 8.901, 0.904], [2.659, 5.446, 5.859], [7.427, 0.922, 2.515], [2.976, 9.639, 6.011]], "O": [[3.553, 2.819, 5.09], [8.278, 5.562, 7.472], [5.08, 8.844, 7.958], [8.127, 2.268, 8.164], [1.16, 4.681, 2.024], [3.119, 3.028, 0.78], [5.846, 5.649, 4.37], [2.055, 9.511, 10.373], [0.244, 8.354, 8.688], [7.746, 8.674, 7.414], [10.213, 10.394, 3.419], [7.984, 3.581, 4.777], [5.365, 0.482, 4.931], [2.144, 0.381, 8.21], [1.556, 1.906, 2.358], [0.99, 7.521, 3.235], [5.515, 2.896, 3.256], [3.596, 4.632, 2.886], [9.536, 3.434, 10.702], [3.508, 7.544, 4.394], [2.313, 2.962, 7.34], [10.335, 3.258, 7.614], [10.59, 2.899, 5.002], [0.67, 0.598, 5.987], [3.245, 7.023, 1.675], [1.098, 6.716, 0.272], [6.574, 6.653, 2.086], [2.591, 0.812, 4.234], [6.931, 4.126, 9.371], [1.082, 1.484, 10.35], [4.832, 9.295, 10.622], [6.011, 3.24, 6.492], [3.335, 6.028, 9.581], [2.61, 9.629, 2.59], [9.888, 2.642, 2.483], [4.424, 3.495, 8.741], [8.278, 6.413, 4.902], [1.553, 4.148, 9.969], [8.578, 7.868, 9.709], [10.095, 0.01, 8.167], [5.422, 8.883, 2.644], [10.365, 8.284, 6.024], [4.216, 0.993, 9.99], [7.909, 0.717, 5.86], [0.175, 5.473, 4.588], [6.065, 7.109, 9.986], [7.694, 4.028, 2.13], [8.356, 8.57, 3.4], [9.945, 5.863, 9.487], [6.539, 1.893, 0.051], [9.415, 0.71, 0.499], [9.443, 6.144, 2.373], [6.705, 0.1, 8.693], [2.547, 7.981, 7.887], [4.431, 0.702, 2.387], [4.951, 5.229, 0.697], [0.336, 5.953, 7.326], [7.225, 9.541, 0.631], [4.7, 0.891, 7.419]], "Zr": [[8.789, 10.057, 1.99], [3.472, 2.366, 3.0], [0.133, 10.38, 10.042], [6.88, 8.885, 9.354], [4.027, 4.057, 6.627], [5.796, 4.747, 2.516], [5.114, 7.568, 1.061], [3.972, 9.726, 4.007], [9.28, 7.371, 7.794], [9.738, 6.945, 0.515], [2.695, 2.357, 9.439], [1.431, 6.538, 8.956], [3.663, 9.933, 9.003], [0.838, 4.35, 6.273], [0.527, 1.219, 3.925], [6.648, 7.605, 3.938], [8.952, 4.114, 8.873], [1.662, 8.477, 1.446], [6.245, 10.143, 6.594], [6.96, 5.029, 6.012], [2.812, 5.099, 0.754], [2.974, 1.062, 6.246], [6.825, 1.769, 4.325], [9.926, 7.482, 4.162], [5.662, 0.254, 0.956], [5.35, 5.406, 9.22], [2.326, 6.02, 3.846], [9.418, 4.338, 3.506], [6.122, 2.102, 8.676], [1.085, 9.431, 6.969], [9.549, 1.459, 6.918]]}}, "run_times": ["melt and quench on the learned potential PET-MAD-S 1.6 (with VASP's single points, to correct its pressure), 6 runs (99 to 102 atoms): 6,177 to 6,622 s each on 4 vCPUs (AMD EPYC).", "r²SCAN+rVV10 relaxation in VASP, 6 runs (99 to 102 atoms): 284 to 1,037 s each on 16 vCPUs (AMD EPYC, Intel Xeon).", "r²SCAN response to a field in VASP, 4 runs (99 to 102 atoms): 997 to 2,695 s each on 16 vCPUs (AMD EPYC, Intel Xeon).", "r²SCAN+rVV10 force constants in VASP, 4 runs (99 to 102 atoms): 444 to 641 s each on 16 vCPUs (AMD EPYC, Intel Xeon).", "r²SCAN+rVV10 elastic constants in VASP, 6 runs (99 to 102 atoms): 710 to 1,204 s each on 16 vCPUs (AMD EPYC, Intel Xeon).", "HSE06 levels in VASP, 4 runs (99 to 102 atoms): 239 to 364 s each on 16 vCPUs (AMD EPYC, Intel Xeon).", "r²SCAN optical spectrum in VASP, 4 runs (99 to 102 atoms): 588 to 996 s each on 16 vCPUs (AMD EPYC)."]}